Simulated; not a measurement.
{"formula": "Fe6Si", "space_group": "R-3m", "property": "surface energy and work function", "of": {"face": "(1 0 -1 1)", "terminations": ["Fe, with Fe at 0.48 Å and Si at 0.97 Å beneath it as cut", "Fe, with Fe at 0.50 Å, Fe at 0.98 Å, Fe at 1.47 Å and Si at 1.96 Å beneath it as cut"]}, "method": {"name": "r²SCAN on a slab", "program": "dft", "known_error": "In our r²SCAN tests on four faces of Fe and Ni, work functions were 0.25 to 1.0 eV too low, and Fe's mean surface energy matched measurement; other magnets' are untested."}, "notes": ["The slab was started in the crystal's magnetic order, and no other was tried at the face.", "The surface stress is rough: in our test on one face of a metal, it went from 0.8 to 1.9 N/m with the mesh and the thickness.", "The moments are sizes, for each element's outermost atoms, however deep those lie. Each is within a sphere whose radius is about 0.4 of its atom's shortest bond, so a change in that bond at the face changes the value by that alone.", "The cut breaks 63.8 Fe–Fe (2.43 to 2.86 Å) and 21.3 Fe–Si (2.47 to 2.82 Å) bonds per nm², for the two new faces together.", "The slab's two sides differ, so its energy and stress are their means, and any pair of numbers is in the order of the terminations.", "The slab is bare and stoichiometric. A learned potential (PET-OMat) chose its cut and starting positions, from which r²SCAN relaxed it, with its middle held. A reconstruction may have been missed, and no other thickness was tried.", "The remaining notes are on the crystal's structure and ground state.", "r²SCAN puts the magnetic metals Cr, Fe and Co too low in energy beside many of their compounds, so one that has been made can seem unstable, most of all where that element is among its competing phases.", "r²SCAN can give a metal moments that are too large, or that the real one lacks, and can choose the wrong order."], "structure": {"cell": {"a": 4.026, "c": 17.177}, "sites": [["Fe", "6c", 0, 0, 0.1437], ["Fe", "6c", 0, 0, 0.285], ["Fe", "6c", 0, 0, 0.4267], ["Si", "3a", 0, 0, 0]], "relaxed_in": "r²SCAN", "starting_structure": "a guess, made by putting other elements into another crystal's structure, and relaxing or resizing it with learned potentials", "slab": {"atoms": 28, "thickness_A": 13.7, "surface_cell": {"a": 4.03, "b": 6.18, "gamma": 109.0}}}, "values": {"mean_surface_energy_J_per_m2": 2.57, "work_function_eV": [3.86, 3.96], "mean_tensile_surface_stress_averaged_over_directions_N_per_m": 1.4, "outer_atoms_move_out_from_slab_middle_A": [{"Fe": -0.16}, {"Fe": -0.15}], "moment_within_spheres_of_topmost_atoms_μB": [{"Fe": 2.88}, {"Fe": 3.02}], "their_moment_within_spheres_in_the_crystal_μB": [{"Fe": 2.44}, {"Fe": 2.67}]}, "ground_state": {"method": "r²SCAN", "program": "dft", "energy_above_hull_meV_per_atom": 3, "magnetic_order": "ferromagnetic"}, "notes_on_the_results": {"notes": ["Another cut of this face gives 2.58 J/m², as the mean of its two sides.", "Another cut of this face gives 2.62 J/m²."]}, "run_times": {"this_property": ["The learned potential PET-OMat, first guess at the structure, which DFT may not use (7 atoms): 9 s on 4 vCPUs (Intel Xeon).", "The learned potential PET-OMat, screening and relaxations of candidate slabs, 3 runs (at most 96 atoms): from 29 s (1 face) to 1.9 min (16 faces) on 16 vCPUs, summing to 3.0 min.", "r²SCAN relaxation in a fixed cell, 7 runs (spin-polarised, cell with vacuum): from 20 s (14 atoms, 81 k-points, 5 steps) to 6.5 min (56 atoms, 30 k-points, 5 steps) on 16 vCPUs, summing to 17 min.", "r²SCAN single point, 13 runs (spin-polarised): from 16 s (14 atoms, 196 k-points, cell with vacuum) to 6.3 min (56 atoms, 63 k-points, cell with vacuum) on 16 vCPUs, summing to 25 min.", "Together these used 12 vCPU-hours.", "These runs were for 7 cuts of its faces together."]}}